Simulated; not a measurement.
{"film": "amorphous In–Ga–Zn oxide (In:Ga:Zn = 2:1:2)", "defect": "an oxygen vacancy", "series": "Oxygen vacancies in amorphous In–Ga–Zn oxide (In:Ga:Zn = 2:1:2), from site to site", "method": "Plane-wave PAW DFT in our DFT code, at the one k-point (¼, ¼, ¼) and at the film's own fixed lattice. r²SCAN found the structures, with the middle of a smooth cutoff at 330 eV in the searches and then at 540 eV. HSE06, DD-PBE0 and HISS are single points at those structures, at 510 eV. DD-PBE0 has 1/ε∞ = 0.265 of exact exchange, by the film's calculated ε∞, and HISS is a double range-separated hybrid. An even number of electrons was relaxed without spin, and then tested for a lower magnetic state in r²SCAN, but in the hybrids only at saddles with a narrow gap. \"HSE06, relaxed\" is no single point, but has each structure converged again in HSE06. At each charge DFT relaxed starting structures about the site, and for a full shell that stayed there a learned potential proposed more. The lowest form at the site was taken, which needn't be the lowest in the cell. Where hops were searched, it then settled, step by step, into any lower minimum that it reaches with its electrons kept, either over less than 0.2 eV or, if that minimum is no hop away, by a way no higher than its lowest hop. Values are for the settled form unless they say otherwise. A vacancy lies at that O site of the perfect film which is left over when all O are matched to those by the least movement, so it can move while trapped electrons stay on some of the same metals. An ionised one often settles at another site, and its main level then includes that move. Annealing, which wasn't done, would let an ionised one find lower sites and the glass close up further about it, and so raise its levels. A formation energy has the Fermi level at the conduction edge, counts O from ½O₂ and H from ½H₂ at rest, and has Kumagai and Oba's correction for a charge's images. A level (q/q′) is the Fermi level at which those charges tie. Levels are counted from the same method's conduction edge in the perfect cell, with its atoms at rest, so a negative one is in the gap and a positive one in the band. That edge is at Γ, from a 2×2×2 mesh. Electrons that spread over more than a quarter of the atoms are the band's, and give no value. Atoms' shares and charges, lengths and harmonic wavenumbers are r²SCAN's. A free energy adds the ideal gas and three modes for each atom that comes or goes, and no other change in the film's vibrations or edges. To see whether the glass itself had relaxed, each full shell's form was undone, with any missing O put back in the best of up to 25 holes. A form one hop away wasn't, and may include such a gain. It's the end of one of the lowest few hops, and others may end lower. In, Ga and Zn count as bonded to O within 2.65, 2.35 and 2.5 Å, and to H within 2.45, 2.2 and 2.25. A bond to O is broken or made if it passes that by 0.15 Å on both sides. Coordinates are in Å from the O, the vacant site, the H or the middle of two H.", "film's_making": "The film is modelled by 7 cubic, periodic and stoichiometric cells of 161 atoms, with no surface and no hydrogen of their own. A learned potential cooled each from a melt, at 10 K/ps from 1,900 to 700 K, at no pressure. 1 more of this film's cells was dropped for beginning to crystallise. r²SCAN relaxed the cells to zero pressure, though a cube keeps a shear stress of about 1 GPa, and aged them: it put a vacancy (neutral, and +2) or a proton at each O, or a hydride beside each metal atom, relaxed, undid that and relaxed again, and kept any form that was over 0.04 eV lower with no O–O or metal–metal bond. A wider search can still find lower ones. A sputtered or ALD film isn't made so, and its structure may differ.", "known_errors": "At 34 sites r²SCAN's search was repeated with twice the effort and another seed. Of their 60 forms, 49 kept their energy within 0.05 eV. Seven came out lower, by up to 0.4 eV (about 30% of r²SCAN's gap), and four higher, by up to 0.75. Forms in five compositions were relaxed again in cells eight times as large, in r²SCAN at the lower cutoff and with no new search. Some bare vacancies then gave their electrons to the band, and fell by 0.4 to 1.5 eV (30% of r²SCAN's gap or more), so the small cell can hold forms that a film wouldn't. They were all three neutral ones whose filled level lay within 0.3 eV of the conduction edge, three of 13 from there to 0.7, and seven of nine at +1 within 0.6, but none of 13 deeper forms. With electrons kept at the defect, 39 levels moved by 0.05 eV (root mean square; 4% of that gap), and 81 formation energies by 0.06, but 20 others, in which more than five atoms move over 0.5 Å, by 0.18 (15%). At the same structures, 16 r²SCAN levels differed in VASP by 0.04 eV, and 40 formation energies by 0.07 (root mean squares; 3 and 5% of the gap). From each method's conduction edge, 29 levels lay on average 0.57 eV higher in r²SCAN than in the RPA with G₀W₀'s edge, and 0.40 higher in HSE06 (19 and 14% of G₀W₀'s gap). DD-PBE0's and HISS's differed from the RPA's by 2 and 5% of it (root mean squares), though their gaps are 17% wider. Where the ionised vacancy barely stays at its site, how far it settles depends on the search. ", "lab_check": "We found no measured thermodynamic level or formation energy of this defect in an amorphous film, so those and their trends with composition are unchecked. In crystalline ZnO, each method makes the vacancy deep, with no stable +1 charge, as is observed. Its filled level's depth there was 32% (1.0 eV) less than its absorption peak's energy in HSE06, which misses our bar of 0.8 eV, and 9 to 11% less in DD-PBE0 and HISS. With no bar set, 53 neutral vacancies' filled levels in amorphous InGaZnO₄ were compared with the mean optical depths of states in two sorts of transistor, which were put down to vacancies only by comparison with DFT. On average HSE06's were 17 and 31% too shallow, DD-PBE0's 36 and 13% too deep, and HISS's within 15%. HSE06's gap of amorphous InGaZnO₄ is 21% under measured ones, and DD-PBE0's and HISS's are 8 to 9% over.", "cell": {"atoms": "In28 Ga14 Zn28 O91", "side_Å": 12.62, "film's_density_g/cm³": 6.03}, "site": "cell 3, site 116 (In3Ga), an O that was chosen at random, apart from its cell's others", "that_O_in_the_perfect_film": {"its_metals_(and_how_many_O_each_has)": "Ga at 1.82 Å (4 O), In at 2.17 Å (5 O), In at 2.27 Å (5 O), In at 2.31 Å (6 O)", "Bader_charge_e": -1.29, "electron's_potential_energy_over_the_mean_at_O_eV": -0.49, "atoms_within_3.5_Å_xyz": "O 0.00 0.00 0.00; Ga -1.13 0.16 -1.42; In 1.08 1.88 0.04; In 1.39 -1.77 0.26; In -0.82 -0.03 2.16; O 1.23 0.67 2.24; O 0.01 -2.04 1.83; O 2.23 1.15 -1.59; O -0.61 2.90 -0.60; O 1.48 -2.08 -1.74; O -2.89 0.58 -0.95; O -1.44 -1.40 -2.39; O -0.50 1.24 -2.84; O -2.21 1.59 1.59; O -2.67 -1.12 1.75"}, "cell's_gap_eV": {"r²SCAN": 1.2, "HSE06": 2.32, "DD-PBE0": 3.15, "HISS": 3.23, "HSE06, relaxed": 2.36}, "calculated_static_permittivity_in_the_correction": 13.2, "charges": [{"charge": "+2", "starting_structures": "29, of which 7 went to another place or bonding", "has_settled_at_another_O_site": {"its_metals_(and_how_many_O_each_has)": "Zn at 2.15 Å (5 O), In at 2.15 Å (5 O), In at 2.16 Å (6 O)", "Bader_charge_e": -1.29, "electron's_potential_energy_over_the_mean_at_O_eV": 0.46}, "from_the_chosen_site_Å": 4.76, "film's_change": {"furthest_move": "O by 2.66 Å", "move_over_0.5_Å": "3 O and 1 Zn", "bonds_broken": "2 In–O and 3 Zn–O", "bonds_made": "3 In–O, 1 Ga–O and 1 Zn–O"}, "atoms_within_3.5_Å_xyz": "O 0.74 -0.99 1.38; In 1.63 -1.55 -0.67; In 0.81 0.92 2.06; O -2.45 -0.98 0.66; Zn -0.11 2.75 -0.43; O 0.41 -1.24 -2.50; In -0.98 -2.25 1.40; O 0.73 1.82 -2.05; O 1.47 2.39 0.75; O -1.29 2.43 1.06; O 0.14 -3.03 -0.27; In -2.70 -0.53 -1.34; O 3.03 0.00 -0.59; Zn 2.35 1.74 -1.03; Ga 0.04 0.46 -3.10; O -1.77 0.53 -2.87", "formation_energy_eV": {"r²SCAN": 2.11, "HSE06": 2.22, "DD-PBE0": 2.96, "HISS": 3.17, "HSE06, relaxed": 2.28}, "of_which_the_images'_correction_in_r²SCAN_eV": 0.43, "a_lower_form_one_hop_away": {"hop": "the vacancy moves", "barrier_in_r²SCAN_eV": 1.16, "formation_energy_eV": {"r²SCAN": 1.92, "HSE06": 2.13, "DD-PBE0": 2.88, "HISS": 3.19, "HSE06, relaxed": 2.2}}, "formation_energy_at_the_chosen_site,_before_it_settles_eV": {"r²SCAN": 3.63, "HSE06": 3.75, "DD-PBE0": 4.5, "HISS": 4.83, "HSE06, relaxed": 3.8}}, {"charge": "+1", "starting_structures": "2, of which 1 gave electrons to the conduction band", "trapped_electrons": {"of_the_highest_filled_level": "Ga with 3 O has 33% (and gains 0.54 e)"}, "film's_change": {"furthest_move": "O by 0.45 Å"}, "trapped_electrons'_Kohn–Sham_level_eV": {"r²SCAN": -0.75, "HSE06": -1.3, "DD-PBE0": -2.07, "HISS": -1.93, "HSE06, relaxed": -1.34}, "formation_energy_eV": {"r²SCAN": 4.25, "HSE06": 4.27, "DD-PBE0": 4.67, "HISS": 5.11, "HSE06, relaxed": 4.29}, "of_which_the_images'_correction_in_r²SCAN_eV": 0.12}, {"charge": "0", "starting_structures": "33, of which 9 gave electrons to the conduction band", "trapped_electrons": {"of_the_highest_filled_level": "Ga with 3 O has 24% (and gains 0.80 e), In with 4 O has 9% (and gains 0.32 e)", "closest_of_those_metals": "Ga–In at 2.75 Å, against 3.16 in the perfect film"}, "film's_change": {"furthest_move": "In by 0.26 Å"}, "atoms_within_3.5_Å_xyz": "Ga -0.94 0.14 -1.26; In 0.96 1.66 0.00; In 1.47 -1.90 0.25; O 1.14 0.62 2.06; In -0.88 -0.04 2.27; O 0.02 -2.00 1.76; O 2.24 1.14 -1.63; O -2.80 0.57 -0.95; O -1.40 -1.37 -2.33; O 1.48 -2.04 -1.74; O -0.47 1.27 -2.80; O -0.55 3.02 -0.55; O -2.18 1.57 1.59; O -2.67 -1.12 1.74", "trapped_electrons'_Kohn–Sham_level_eV": {"r²SCAN": -0.78, "HSE06": -1.37, "DD-PBE0": -2.13, "HISS": -1.93, "HSE06, relaxed": -1.4}, "formation_energy_eV": {"r²SCAN": 3.95, "HSE06": 3.73, "DD-PBE0": 3.78, "HISS": 4.23, "HSE06, relaxed": 3.73}}], "level_(+2/0)_from_the_conduction_edge_eV": {"r²SCAN": 0.92, "HSE06": 0.76, "DD-PBE0": 0.41, "HISS": 0.53, "HSE06, relaxed": 0.72}, "that_level_with_the_lower_forms_one_hop_away_eV": {"r²SCAN": 1.01, "HSE06": 0.8, "DD-PBE0": 0.45, "HISS": 0.52, "HSE06, relaxed": 0.77}, "stable_charge_at_the_conduction_edge,_before_any_hop": {"r²SCAN": "+2", "HSE06": "+2", "DD-PBE0": "+2", "HISS": "+2", "HSE06, relaxed": "+2"}, "those_methods_agree_on_it": true, "levels_with_every_charge_at_the_chosen_site_eV": {"(+2/0)": {"r²SCAN": 0.16, "HSE06": -0.01, "DD-PBE0": -0.36, "HISS": -0.3, "HSE06, relaxed": -0.04}, "(+2/+1)": {"r²SCAN": 0.62, "HSE06": 0.52, "DD-PBE0": 0.18, "HISS": 0.28, "HSE06, relaxed": 0.49}, "(+1/0)": {"r²SCAN": -0.3, "HSE06": -0.53, "DD-PBE0": -0.89, "HISS": -0.87, "HSE06, relaxed": -0.56}}, "correlation_energy_U_there,_the_second_electron's_level_less_the_first's_eV": {"r²SCAN": -0.92, "HSE06": -1.06, "DD-PBE0": -1.07, "HISS": -1.15, "HSE06, relaxed": -1.05}, "note_on_the_runs": "A run of rough relaxations has up to four, with the time of all and the steps of the longest.", "run_times": ["rough r²SCAN relaxations of a search, in our DFT code, 29 runs (160 to 161 atoms): 42 to 694 s each on 8 vCPUs (AMD EPYC).", "relaxations with a learned potential, and not DFT, 2 runs (160 atoms): 6 to 9 s each on one shared H100.", "r²SCAN relaxation and single point, in our DFT code, 6 runs (160 to 161 atoms): 170 to 292 s each on 8 vCPUs (AMD EPYC).", "single points in HSE06, DD-PBE0, HISS, with the search for lower states, in our DFT code, 5 runs (160 to 161 atoms): 35 to 97 s each on one H200.", "HSE06 relaxation and single point, in our DFT code, 5 runs (160 to 161 atoms): 19 to 33 s each on one H200.", "the molecule O₂ in each method, in our DFT code (2 atoms): 48 s on one H200.", "r²SCAN force constants by finite differences, in our DFT code (161 atoms): 203 s on 8 vCPUs (AMD EPYC).", "single points in r²SCAN, HSE06, DD-PBE0, HISS, with the search for lower states, in our DFT code (161 atoms): 119 s on one H200.", "single points in HSE06, with the search for lower states, in our DFT code (161 atoms): 34 s on one H200."]}